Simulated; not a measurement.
{"formula": "Ba8Ta7O24", "space_group": "P3m1", "property": "plasma frequency and Fermi velocity", "method": {"name": "r²SCAN", "program": "The DFT code and BoltzTraP2 26.3.1", "known_error": "In our tests on 28 metals, its plasma frequencies missed the measured ones by 13% in the median and were mostly too high, most of all in the magnets Fe and FeSn, at 1.7 and 2.6 times the measured."}, "notes": ["BoltzTraP2 interpolated the bands from 122 irreducible k-points. The sums over the Fermi surface are at 300 K, without spin–orbit coupling. The plasma frequency is Drude's, unscreened. All electrons are taken to have one mean free path λ, which isn't calculated. Correlations that make electrons heavier are left out."], "caution": "Some of these results are doubtful; see the notes after them.", "values": {"plasma_frequency_eV": 1.12, "rms_fermi_velocity_1e5_m_per_s": 2.49, "resistivity_times_mean_free_path_1e-16_ohm_m2": 109, "lowest_plasma_frequency_eV": 0.04, "highest_plasma_frequency_eV": 1.37, "resistivity_times_mean_free_path_along_best_axis_1e-16_ohm_m2": 72.6, "resistivity_times_mean_free_path_along_worst_axis_1e-16_ohm_m2": null}, "structure": {"cell": {"a": 5.851, "c": 19.003}, "sites": [["Ba", "1a", 0, 0, 0], ["Ba", "1a", 0, 0, 0.2207], ["Ba", "1a", 0, 0, 0.6012], ["Ba", "1b", "1/3", "2/3", 0.0951], ["Ba", "1b", "1/3", "2/3", 0.4864], ["Ba", "1b", "1/3", "2/3", 0.717], ["Ba", "1c", "2/3", "1/3", 0.3503], ["Ba", "1c", "2/3", "1/3", 0.8647], ["Ta", "1a", 0, 0, 0.4133], ["Ta", "1a", 0, 0, 0.7899], ["Ta", "1b", "1/3", "2/3", 0.2904], ["Ta", "1b", "1/3", "2/3", 0.9154], ["Ta", "1c", "2/3", "1/3", 0.1584], ["Ta", "1c", "2/3", "1/3", 0.5327], ["Ta", "1c", "2/3", "1/3", 0.6669], ["O", "3d", 0.1649, 0.8351, 0.8412], ["O", "3d", 0.1679, 0.8321, 0.3542], ["O", "3d", 0.4895, 0.5105, 0.9658], ["O", "3d", 0.4975, 0.5025, 0.2341], ["O", "3d", 0.5053, 0.4947, 0.6002], ["O", "3d", 0.8294, 0.1706, 0.1134], ["O", "3d", 0.8363, 0.1637, 0.4742], ["O", "3d", 0.8375, 0.1625, 0.7228]], "relaxed_in": "r²SCAN", "starting_structure": "a calculated one from the Materials Project"}, "ground_state": {"method": "r²SCAN", "program": "dft", "energy_above_hull_meV_per_atom": 46, "magnetic_order": "none"}, "notes_on_the_results": {"notes": ["The plasma frequency is 1.37 eV in the ab plane and 0.04 along c, with a root mean square of 1.12. On their own k-mesh, these sums have 0.11 states per eV and atom at the Fermi level.", "The resistivity times λ is 72.6 × 10⁻¹⁶ Ω m² in the ab plane and 28000 along c, with a harmonic mean of 109. A product of over 999 isn't given as a value, since it is only rough, and the k-mesh's noise can make it far too low.", "A plasma frequency under 0.2 eV may be mostly the k-mesh's noise.", "The remaining notes are on the crystal's structure and ground state.", "The ground state's Fermi level lies about 1.2 eV above a gap of about 2.2 eV, with 3 electrons between them for every 39 atoms."]}, "run_times": {"this_property": ["r²SCAN single point with band energies, 5 runs (39 atoms, 98 k-points): from 21 s (bands at 25 k-points) to 3.6 min (bands at 320 k-points) on 16 vCPUs (AMD EPYC), summing to 9.6 min.", "BoltzTraP2, band interpolation and Boltzmann transport, 3 runs (39 atoms, 6 bands): from 2 s (122 irreducible k-points) to 3 s (58 irreducible k-points) on 4 vCPUs, summing to 8 s.", "Together these used 2.6 vCPU-hours."]}}